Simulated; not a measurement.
{"formula": "Zr3Rh2AuZn3", "space_group": "P-62m", "property": "plasma frequency and Fermi velocity", "method": {"name": "r²SCAN", "program": "The DFT code and BoltzTraP2 26.3.1", "known_error": "In our tests on 28 metals, its plasma frequencies missed the measured ones by 13% in the median and were mostly too high, most of all in the magnets Fe and FeSn, at 1.7 and 2.6 times the measured."}, "notes": ["BoltzTraP2 interpolated the bands from 740 irreducible k-points. The sums over the Fermi surface are at 300 K, without spin–orbit coupling. The plasma frequency is Drude's, unscreened. All electrons are taken to have one mean free path λ, which isn't calculated. Correlations that make electrons heavier are left out."], "structure": {"cell": {"a": 7.272, "c": 3.376}, "sites": [["Zr", "3f", 0.4054, 0, 0], ["Rh", "2d", "1/3", "2/3", 0.5], ["Au", "1a", 0, 0, 0], ["Zn", "3g", 0.7258, 0, 0.5]], "relaxed_in": "r²SCAN", "starting_structure": "a calculated one from the Open Quantum Materials Database"}, "values": {"plasma_frequency_eV": 3.06, "rms_fermi_velocity_1e5_m_per_s": 3.09, "resistivity_times_mean_free_path_1e-16_ohm_m2": 18.5, "lowest_plasma_frequency_eV": 2.66, "highest_plasma_frequency_eV": 3.74, "resistivity_times_mean_free_path_along_best_axis_1e-16_ohm_m2": 13.3, "resistivity_times_mean_free_path_along_worst_axis_1e-16_ohm_m2": 22.9}, "ground_state": {"method": "r²SCAN", "program": "dft", "energy_above_hull_meV_per_atom": 15, "magnetic_order": "none"}, "notes_on_the_results": {"notes": ["The plasma frequency is 2.66 eV in the ab plane and 3.74 along c, with a root mean square of 3.06. On their own k-mesh, these sums have 0.65 states per eV and atom at the Fermi level.", "The resistivity times λ is 22.9 × 10⁻¹⁶ Ω m² in the ab plane and 13.3 along c, with a harmonic mean of 18.5."]}, "run_times": {"this_property": ["r²SCAN single point with band energies, 2 runs (9 atoms, 432 k-points): 29 s (bands at 64 k-points) and 35 s (bands at 120 k-points) on 4 vCPUs (AMD EPYC).", "r²SCAN single point with band energies, 5 runs (9 atoms, 432 k-points): from 16 s (bands at 294 k-points) to 22 s (bands at 320 k-points) on 16 vCPUs (AMD EPYC), summing to 98 s.", "BoltzTraP2, band interpolation and Boltzmann transport, 4 runs (9 atoms, 6 bands): from 3 s (64 irreducible k-points) to 11 s (740 irreducible k-points) on 4 vCPUs (AMD EPYC), summing to 23 s.", "Together these used 32 vCPU-minutes."]}}